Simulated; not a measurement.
{"formula": "Ca2Al2SnSi6O18(OH)2·2H2O", "space_group": "P2_1/c", "property": "effective masses", "method": {"name": "r²SCAN without spin–orbit coupling or phonons, as the bare bands' conductivity masses, averaged over each edge's carriers at 300 K", "program": "The DFT code and BoltzTraP2 26.3.1", "known_error": "We have no test on bands as narrow as its holes', whose masses depend strongly on the functional, and whose real carriers often hop as small polarons, while in our tests the electrons' masses of 12 semiconductors were 8% off HSE06's."}, "notes": ["A carrier's mass is the harmonic mean over directions.", "The distance to the next band is the least at one k-point, among the states within 0.1 eV of the edge.", "Values are capped at 50 mₑ. A heavier mass is only rough, and the interpolation's noise can make it far too light.", "Coordinates of k are in the reciprocal axes of the conventional cell.", "The remaining notes are on the crystal's structure and ground state.", "The gap in r²SCAN is typically 20 to 30% too narrow, by our tests."], "structure": {"cell": {"a": 7.468, "b": 7.732, "c": 15.802, "beta": 101.2}, "sites": [["Ca", "4e", 0.0018, 0.1867, 0.7991], ["Al", "4e", 0.3159, 0.5257, 0.2295], ["Sn", "2a", 0, 0, 0], ["H", "4e", 0.1663, 0.5268, 0.8787], ["H", "4e", 0.2113, 0.6356, 0.3591], ["H", "4e", 0.2815, 0.0135, 0.3093], ["Si", "4e", 0.2877, 0.6717, 0.0445], ["Si", "4e", 0.3088, 0.1483, 0.1663], ["Si", "4e", 0.3338, 0.216, 0.4923], ["O", "4e", 0.1415, 0.0241, 0.1241], ["O", "4e", 0.1554, 0.007, 0.3184], ["O", "4e", 0.1654, 0.6963, 0.4795], ["O", "4e", 0.162, 0.1701, 0.9459], ["O", "4e", 0.1782, 0.6068, 0.2984], ["O", "4e", 0.2288, 0.6476, 0.1369], ["O", "4e", 0.2357, 0.1875, 0.7143], ["O", "4e", 0.2701, 0.0141, 0.4931], ["O", "4e", 0.4114, 0.223, 0.0912], ["O", "4e", 0.4502, 0.0399, 0.237], ["O", "4e", 0.4964, 0.227, 0.4381]], "relaxed_in": "r²SCAN", "starting_structure": "a measured one from the Crystallography Open Database"}, "values": {"electron_mass_mₑ": 0.56, "electron_masses_by_direction_mₑ": {"at 14° from the normal to the bc plane": 0.53, "along b": 0.54, "at 14° from c": 0.6}, "electron_density_of_states_mass_mₑ": 0.55, "effective_density_of_conduction_states_at_300_K_per_cm3": 1e+19, "conduction_bottom_at": "Γ", "distance_to_the_next_conduction_band_eV": 0.37, "hole_mass_mₑ": 4.4, "hole_masses_by_direction_mₑ": {"along b": 2.8, "along a": 3.1, "normal to the ab plane": "over 50"}, "hole_density_of_states_mass_mₑ": 6.1, "effective_density_of_valence_states_at_300_K_per_cm3": 3.8e+20, "valence_top_at": "zone-boundary point k = (0.5, 0.5, −0.5)", "distance_to_the_next_valence_band_eV": 0.0}, "ground_state": {"method": "r²SCAN", "program": "dft", "energy_above_hull_meV_per_atom": 0, "magnetic_order": "none"}, "notes_on_the_results": {"notes": ["Holes, whose edge lies at the zone-boundary point k = (0.5, 0.5, −0.5): 2.79 mₑ along b, 3.12 along a and over 190 normal to the ab plane, with a harmonic mean of 4.39. Their density-of-states mass, with all bands and valleys, is 6.07 mₑ. Two bands meet at the edge, to within 5 meV."]}, "run_times": {"this_property": ["r²SCAN single point with band energies, 6 runs (78 atoms, 12 k-points): from 29 s (bands at 24 k-points) to 2.5 min (bands at 189 k-points) on 16 vCPUs (AMD EPYC), summing to 10 min.", "BoltzTraP2, band interpolation and Boltzmann transport (78 atoms, 12 bands, 368 irreducible k-points): 8 s on 4 vCPUs (AMD EPYC).", "Together these used 2.7 vCPU-hours."]}}